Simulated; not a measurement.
{"film": "amorphous In–Ga–Zn oxide (In:Ga:Zn = 1:1:2)", "defect": "an oxygen vacancy", "method": "Plane-wave PAW DFT in VASP 6.6.1, with the potentials In_d, Ga_d_GW, Zn, O and H, at 450 eV, in a periodic amorphous cell of about 72 metal atoms, made self-consistent at the one k-point (¼, ¼, ¼). Each run begins with a rough one in PBEsol, which in a charged cell gives a BRMIX warning, as it starts from neutral atoms. Every run is a single point at a structure that r²SCAN relaxed in our DFT code, in a cell that a learned potential had quenched. A defect's structure is a minimum from a search about one site. It needn't be the lowest there, nor its charge the stable one. The cell has one defect for about 100 O, and a uniform background cancels any charge. Its O are matched to the perfect film's by the least movement, which also names any vacant site, and a distance from the defect is from the nearest of that site and its H. r²SCAN and LAK are meta-GGAs, and HSE06 is a screened hybrid. A quadrupole coupling, as NMR sees it, is C_Q = eQV_zz/h, where V_zz is the largest principal value in size of the electric field gradient at the nucleus, with the atoms at rest and no spin. η is that tensor's asymmetry, from 0 to 1, and near 1 the sign of C_Q means little. Q is 2.85783 for ²H, −25.58 for ¹⁷O, 772 for ¹¹⁵In, 107 for ⁷¹Ga and 122 for ⁶⁷Zn, in mb (Pyykkö, Mol. Phys. 116, 1328, 2018), the last good to 8%. The cores are frozen, so their polarisation is left out. The atoms described are any H, any hydroxyl's O, the nearest metal to any H on metal and, where electrons are trapped, the nearby metal or pair of metals whose spheres gain most s electrons in r²SCAN. Beside an H, those must also match the metals that hold the electrons in our DFT code. If that leaves no O or no metal, the most changed one is added, which is that within 4 Å whose 1s level the defect moves most, up or down. In, Ga and Zn count as bonded to O within 2.65, 2.35 and 2.5 Å, and to H within 2.45, 2.2 and 2.25, and H to O within 1.3.", "film's_making": "The film is modelled by 8 cubic, periodic and stoichiometric cells of 162 atoms, with no surface and no hydrogen of their own. A learned potential cooled each from a melt, at 30 K/ps from 1,900 to 700 K, at no pressure. Most compositions were cooled more slowly, but those like this one then tend to crystallise. r²SCAN relaxed the cells to zero pressure, though a cube keeps a shear stress of about 1 GPa, and aged them: it put a vacancy (neutral, and +2) or a proton at each O, or a hydride beside each metal atom, relaxed, undid that and relaxed again, and kept any form that was over 0.04 eV lower with no O–O or metal–metal bond. A wider search can still find lower ones. A sputtered or ALD film isn't made so, and its structure may differ.", "known_errors": "Against PySCF's r²SCAN with all electrons in 11 small molecules, the gradients at In, Ga and Zn were on average 10 to 12% too small with the usual potentials, and 2 to 4% with semicore ones, which free the next s and p shells. With either they were about 4% too small at O, and 3% too large at H. In four cells of amorphous InGaZnO₄, semicore potentials raised In's by 10%, Ga's by 9% and Zn's by 4%. No value here is corrected for that. In five defects' cells with the usual potentials, a cutoff of 600 eV or four k-points moved an element's in r²SCAN by under 1% on average. No larger cell was tried, and no second code has repeated a film.", "lab_check": "Against seven measured couplings of Zn, Ga and O in crystalline oxides and hydroxides, r²SCAN's median miss was 20%, which misses our bar of 15%, LAK's 20% and HSE06's 18%. r²SCAN's were 20 to 26% too small at three Ga, 43% at the one Zn, and up to 17% too large at three O. With semicore potentials, which we tried afterwards, its median miss was 18%. We found none at In or H, or in a film.", "series": "Quadrupole couplings: oxygen vacancies in amorphous In–Ga–Zn oxide (In:Ga:Zn = 1:1:2)", "cell": {"name": "cell 6, site 116", "atoms_with_no_defect": "In18 Ga18 Zn36 O90", "side_Å": 12.8, "film's_density_g/cm³": 5.67}, "charge": "0", "metals_about_the_vacant_site_in_the_perfect_film": "InZn3", "atoms_within_4_Å_of_the_defect_or_described_below,_by_their_numbers_in_this_cell,_xyz_in_Å": "the vacant site: 0.00 0.00 0.00; In 6: -1.09 -1.10 -0.50; Zn 38: 0.94 -1.07 1.04; Zn 65: 0.78 1.74 -1.22; Zn 62: -1.09 1.23 1.80; O 82: -0.20 2.44 0.45; O 118: -2.09 0.54 -1.40; O 115: 2.43 0.15 1.32; O 86: 0.06 0.06 2.77; O 127: 0.65 0.65 -2.95; O 153: -0.27 -2.21 -2.14; O 142: -3.12 -1.25 0.80; O 154: 1.31 -2.83 1.59; Ga 24: 1.86 0.72 2.97; Zn 67: -3.08 1.83 -0.22; O 135: 2.71 2.12 -1.20; Zn 47: 0.94 -1.19 -3.34; O 91: -2.95 1.54 1.68; In 15: -1.37 1.19 -3.28; Zn 55: 3.68 0.93 0.15; O 133: -0.41 3.04 -2.28", "nuclei": [{"nucleus": "¹⁷O of atom 82", "is": "the most changed O within 4 Å", "neighbours_(and_how_many_O_each_metal_has)": "Zn at 1.92 Å (4 O), Zn at 2.01 Å (3 O), Zn at 2.07 Å (4 O), Zn at 2.13 Å (4 O)", "from_the_defect_Å": 2.49, "in_the_perfect_film": "Zn at 1.86 Å (4 O), Zn at 1.99 Å (4 O), Zn at 2.01 Å (4 O), Zn at 2.18 Å (5 O)", "moved_from_there_Å": 0.21, "in_the_perfect_film_in_r²SCAN": {"C_Q_MHz": -1.88, "η": 0.84}, "C_Q_MHz": {"r²SCAN": 1.67, "LAK": 1.6, "HSE06": 1.71}, "η": {"r²SCAN": 0.92, "LAK": 0.94, "HSE06": 0.89}}, {"nucleus": "¹¹⁵In of atom 6", "is": "a metal with a share of the trapped electrons", "neighbours": "O at 2.11, 2.15, 2.42 and 2.63 Å; nearest metal Zn at 2.56 Å", "from_the_defect_Å": 1.63, "in_the_perfect_film": "O at 2.07, 2.08, 2.12, 2.12 and 2.26 Å; nearest metal Zn at 2.91 Å", "moved_from_there_Å": 0.48, "s_electrons_gained_in_r²SCAN": 0.2, "in_the_perfect_film_in_r²SCAN": {"C_Q_MHz": 221, "η": 0.31}, "C_Q_MHz": {"r²SCAN": 344, "LAK": 347, "HSE06": 359}, "η": {"r²SCAN": 0.92, "LAK": 0.96, "HSE06": 0.94}}], "other_atoms_within_4_Å": {"columns": "the atom (and its neighbours), its distance from the defect in Å, C_Q in MHz in the perfect film in r²SCAN, the same here in r²SCAN, LAK and HSE06, and η here in r²SCAN", "rows": ["Zn 38 (3 O, was 4 O) 1.76 42.0 31.8 32.7 33.2 0.38", "Zn 65 (4 O, was 5 O) 2.27 -9.7 22.7 23.3 23.0 0.18", "Zn 62 (3 O, was 4 O) 2.43 25.9 46.3 47.2 46.8 0.50", "O 118 (In2Zn2) 2.57 2.05 2.80 2.61 3.01 0.32", "O 115 (GaZn2) 2.77 4.81 5.38 5.01 5.56 0.40", "O 86 (InGaZn2) 2.77 4.06 3.58 3.44 3.73 0.20", "O 127 (InZn3) 3.09 -1.23 1.90 1.85 1.97 0.49", "O 153 (In2Zn2) 3.09 -3.23 -2.92 -2.74 -3.14 0.80", "O 142 (In2GaZn, was In2Ga) 3.46 5.83 4.16 3.98 4.35 0.64", "O 154 (InZn2) 3.50 4.94 4.30 3.92 4.53 0.28", "Ga 24 (4 O) 3.58 -13.0 -17.8 -17.6 -18.5 0.77", "Zn 67 (4 O) 3.59 -18.4 -16.2 -16.5 -17.2 0.06", "O 135 (In2Zn2) 3.64 -3.50 -3.36 -3.23 -3.48 0.66", "Zn 47 (4 O) 3.67 -26.3 -18.9 -19.2 -19.7 0.52", "O 91 (InZn3) 3.73 2.84 3.02 2.91 3.07 0.24", "In 15 (6 O) 3.75 -267 -301 -298 -316 0.93", "Zn 55 (4 O) 3.80 25.9 27.0 27.5 27.4 0.72", "O 133 (InGaZn2) 3.82 2.43 2.07 1.91 2.17 0.87"]}, "run_times": ["r²SCAN ground state, with core levels and field gradients, in VASP, 2 runs (161 to 162 atoms): 560 to 575 s each on 16 vCPUs (AMD EPYC, Intel Xeon).", "LAK ground state, with core levels and field gradients, in VASP (161 atoms): 548 s on 16 vCPUs (Intel Xeon).", "HSE06 ground state, with core levels and field gradients, in VASP (161 atoms): 3,118 s on 16 vCPUs (Intel Xeon)."]}